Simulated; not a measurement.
{"material": "amorphous Ba₀.₉Lu₀.₁O₁.₀₅ on 4H-SiC", "family": "amorphous insulators on GaN and silicon carbide", "design": {"channel": "4H-SiC", "host": "Ba", "guest": "Lu", "share": 0.1, "nitrogen": 0}, "what": "one periodic stack of amorphous Ba₀.₉Lu₀.₁O₁.₀₅ and 4H-SiC(0001), with two interfaces", "formula": "Ba37Lu4C120H24O55Si120", "method": "Quenched from the melt with the learned potential PET-MAD, and partly relaxed in r²SCAN with the channel's inner planes held. The barriers use this stack's line-up, HSE06 edges for the channel, and dielectric-dependent PBE0 edges for the vibrating glass. The channel is two mirrored halves, whose backs are capped with hydrogen and face each other across a gap.", "check_against_measurements": {"summary": "Barriers for holes were compared with 18 photoemission values from three groups, mostly of simple oxides on GaN. A change of insulator within one group's values was 0.63 eV off, against 1.03 eV for predicting no change, but among the metal oxides alone it was hardly better than predicting no change. Barriers for electrons failed the same check (1.6 eV off, no better than no change), and oxynitrides, the interface's own dipole and the other properties are unchecked.", "properties": {"barrier for holes": {"bar": "missed, with an error in a change of 0.63 eV, where 0.5 was allowed and predicting no change gives 1.03", "least_change_taken_as_resolved": "0.65 eV"}}, "failed": {"barrier for electrons": "an error in a change of 1.63 eV, against a bar of 0.50 and 1.60 for predicting no change"}}, "known_limit": "Against 12 measured cases on GaN and SiC, ten of this method's conduction edges were within about 0.8 eV, as often high as low. MgO's was about 3 eV too low, and that of an oxide of Al and Ti 1.5 eV too high. So a change in the barrier for electrons between insulators was no better than predicting none.", "caveats": ["By our own rule, a cell is partly crystallised if its cations' strongest Bragg peak is over half a perfect crystal's. Glassy ones have 0.15 to 0.4 of it, and some lie between.", "The hybrid's gaps of these glasses can miss those of real films by about 2 eV either way. Silica's is 9.9 eV against a measured 8.9 (Afanas'ev and Stesmans, 2000), and MgO's barriers on GaN are 2.3 eV for holes and 0.1 for electrons, against a measured 1.2 and 2.8 (Supardan and colleagues, 2019)."], "quench_ps": 13.8, "partly_crystallised": false, "strongest_bragg_peak_of_the_cations": 0.42, "barriers_ev": {"electrons": -1.155, "holes": 1.706}, "r2scan_gap_at_one_k_point_ev": 0.784, "largest_force_left_ev_angstrom": 0.314, "structure_from_learned_potential": {"lattice_angstrom": [[9.228, 5.328, 0.0], [-9.228, 5.328, 0.0], [0.0, 0.0, 52.873]], "sites_fractional": [["Si", 0.9988, 0.5008, 0.518], ["Si", 0.1679, 0.8349, 0.521], ["Si", 0.9995, 0.9992, 0.5201], ["Si", 0.1675, 0.3293, 0.5192], ["Si", 0.3315, 0.6636, 0.519], ["Si", 0.3356, 0.17, 0.5189], ["Si", 0.5, 0.5006, 0.5067], ["Si", 0.6577, 0.8295, 0.5197], ["Si", 0.5003, 0.0011, 0.52], ["Si", 0.6698, 0.3417, 0.5189], ["Si", 0.8305, 0.6682, 0.5191], ["Si", 0.8346, 0.1702, 0.5192], ["C", 0.167, 0.6682, 0.5072], ["C", 0.3336, 0.0015, 0.5075], ["C", 0.1665, 0.1651, 0.5068], ["C", 0.3306, 0.4975, 0.5056], ["C", 0.4963, 0.8327, 0.5067], ["C", 0.5008, 0.3333, 0.5051], ["C", 0.6663, 0.6695, 0.5054], ["C", 0.83, 0.9981, 0.5079], ["C", 0.6671, 0.1703, 0.5074], ["C", 0.8344, 0.504, 0.5061], ["C", 0.0003, 0.8335, 0.5075], ["C", 0.0028, 0.3343, 0.5066], ["Si", 0.1668, 0.668, 0.4713], ["Si", 0.3326, 0.9994, 0.4715], ["Si", 0.1657, 0.1654, 0.4712], ["Si", 0.3309, 0.4995, 0.4696], ["Si", 0.4993, 0.8341, 0.4712], ["Si", 0.5001, 0.3313, 0.4694], ["Si", 0.6686, 0.6692, 0.4696], ["Si", 0.8325, 0.9999, 0.4717], ["Si", 0.667, 0.1672, 0.4715], ["Si", 0.8341, 0.5008, 0.4708], ["Si", 0.0009, 0.8335, 0.4716], ["Si", 0.0001, 0.3329, 0.4711], ["C", 0.1667, 0.5, 0.4589], ["C", 0.3333, 0.8333, 0.4589], ["C", 0.1667, 1.0, 0.4589], ["C", 0.3333, 0.3333, 0.4589], ["C", 0.5, 0.6667, 0.4589], ["C", 0.5, 0.1667, 0.4589], ["C", 0.6667, 0.5, 0.4589], ["C", 0.8333, 0.8333, 0.4589], ["C", 0.6667, 1.0, 0.4589], ["C", 0.8333, 0.3333, 0.4589], ["C", 0.0, 0.6667, 0.4589], ["C", 0.0, 0.1667, 0.4589], ["Si", 0.1667, 0.5, 0.4231], ["Si", 0.3333, 0.8333, 0.4231], ["Si", 0.1667, 1.0, 0.4231], ["Si", 0.3333, 0.3333, 0.4231], ["Si", 0.5, 0.6667, 0.4231], ["Si", 0.5, 0.1667, 0.4231], ["Si", 0.6667, 0.5, 0.4231], ["Si", 0.8333, 0.8333, 0.4231], ["Si", 0.6667, 1.0, 0.4231], ["Si", 0.8333, 0.3333, 0.4231], ["Si", 0.0, 0.6667, 0.4231], ["Si", 0.0, 0.1667, 0.4231], ["C", 0.1667, 0.6667, 0.4111], ["C", 0.3333, 0.0, 0.4111], ["C", 0.1667, 0.1667, 0.4111], ["C", 0.3333, 0.5, 0.4111], ["C", 0.5, 0.8333, 0.4111], ["C", 0.5, 0.3333, 0.4111], ["C", 0.6667, 0.6667, 0.4111], ["C", 0.8333, 0.0, 0.4111], ["C", 0.6667, 0.1667, 0.4111], ["C", 0.8333, 0.5, 0.4111], ["C", 0.0, 0.8333, 0.4111], ["C", 0.0, 0.3333, 0.4111], ["Si", 0.1667, 0.6667, 0.3754], ["Si", 0.3333, 0.0, 0.3754], ["Si", 0.1667, 0.1667, 0.3754], ["Si", 0.3333, 0.5, 0.3754], ["Si", 0.5, 0.8333, 0.3754], ["Si", 0.5, 0.3333, 0.3754], ["Si", 0.6667, 0.6667, 0.3754], ["Si", 0.8333, 0.0, 0.3754], ["Si", 0.6667, 0.1667, 0.3754], ["Si", 0.8333, 0.5, 0.3754], ["Si", 0.0, 0.8333, 0.3754], ["Si", 0.0, 0.3333, 0.3754], ["C", 1.0, 0.5, 0.3636], ["C", 0.1667, 0.8333, 0.3636], ["C", 0.0, 0.0, 0.3636], ["C", 0.1667, 0.3333, 0.3636], ["C", 0.3333, 0.6667, 0.3636], ["C", 0.3333, 0.1667, 0.3636], ["C", 0.5, 0.5, 0.3636], ["C", 0.6667, 0.8333, 0.3636], ["C", 0.5, 1.0, 0.3636], ["C", 0.6667, 0.3333, 0.3636], ["C", 0.8333, 0.6667, 0.3636], ["C", 0.8333, 0.1667, 0.3636], ["Si", 1.0, 0.5, 0.3278], ["Si", 0.1667, 0.8333, 0.3278], ["Si", 0.0, 0.0, 0.3278], ["Si", 0.1667, 0.3333, 0.3278], ["Si", 0.3333, 0.6667, 0.3278], ["Si", 0.3333, 0.1667, 0.3278], ["Si", 0.5, 0.5, 0.3278], ["Si", 0.6667, 0.8333, 0.3278], ["Si", 0.5, 1.0, 0.3278], ["Si", 0.6667, 0.3333, 0.3278], ["Si", 0.8333, 0.6667, 0.3278], ["Si", 0.8333, 0.1667, 0.3278], ["C", 0.1667, 0.6667, 0.3159], ["C", 0.3333, 0.0, 0.3159], ["C", 0.1667, 0.1667, 0.3159], ["C", 0.3333, 0.5, 0.3159], ["C", 0.5, 0.8333, 0.3159], ["C", 0.5, 0.3333, 0.3159], ["C", 0.6667, 0.6667, 0.3159], ["C", 0.8333, 0.0, 0.3159], ["C", 0.6667, 0.1667, 0.3159], ["C", 0.8333, 0.5, 0.3159], ["C", 0.0, 0.8333, 0.3159], ["C", 0.0, 0.3333, 0.3159], ["H", 0.1667, 0.6667, 0.2957], ["H", 0.3333, 0.0, 0.2957], ["H", 0.1667, 0.1667, 0.2957], ["H", 0.3333, 0.5, 0.2957], ["H", 0.5, 0.8333, 0.2957], ["H", 0.5, 0.3333, 0.2957], ["H", 0.6667, 0.6667, 0.2957], ["H", 0.8333, 0.0, 0.2957], ["H", 0.6667, 0.1667, 0.2957], ["H", 0.8333, 0.5, 0.2957], ["H", 0.0, 0.8333, 0.2957], ["H", 0.0, 0.3333, 0.2957], ["Si", 0.998, 0.5033, 0.9971], ["Si", 0.173, 0.835, 0.9977], ["Si", 0.9959, 0.003, 0.9985], ["Si", 0.1644, 0.3315, 0.9982], ["Si", 0.3375, 0.6638, 0.9984], ["Si", 0.3322, 0.1646, 0.9971], ["Si", 0.5024, 0.4994, 0.9982], ["Si", 0.6636, 0.8327, 0.0101], ["Si", 0.5154, 0.0006, 0.9972], ["Si", 0.669, 0.3364, 0.9974], ["Si", 0.84, 0.6764, 0.9985], ["Si", 0.8325, 0.1704, 0.0104], ["C", 0.1685, 0.665, 0.0104], ["C", 0.3427, 0.0015, 0.0095], ["C", 0.1647, 0.1659, 0.0109], ["C", 0.3339, 0.497, 0.011], ["C", 0.4974, 0.8322, 0.0131], ["C", 0.5008, 0.3328, 0.0105], ["C", 0.6689, 0.6679, 0.0121], ["C", 0.8322, 0.0011, 0.0137], ["C", 0.6663, 0.1703, 0.0127], ["C", 0.8341, 0.5047, 0.0106], ["C", 0.0051, 0.8398, 0.011], ["C", 0.0008, 0.3367, 0.0118], ["Si", 0.1664, 0.6663, 0.0464], ["Si", 0.3351, 0.0004, 0.0461], ["Si", 0.1675, 0.1664, 0.0467], ["Si", 0.3331, 0.4985, 0.0468], ["Si", 0.4972, 0.8328, 0.0486], ["Si", 0.4994, 0.3329, 0.0464], ["Si", 0.6666, 0.6649, 0.0483], ["Si", 0.8345, 0.0001, 0.0497], ["Si", 0.6645, 0.1678, 0.0484], ["Si", 0.834, 0.5017, 0.0465], ["Si", 0.0024, 0.8347, 0.0467], ["Si", 0.0018, 0.3361, 0.0482], ["C", 0.1667, 0.5, 0.0594], ["C", 0.3333, 0.8333, 0.0594], ["C", 0.1667, 1.0, 0.0594], ["C", 0.3333, 0.3333, 0.0594], ["C", 0.5, 0.6667, 0.0594], ["C", 0.5, 0.1667, 0.0594], ["C", 0.6667, 0.5, 0.0594], ["C", 0.8333, 0.8333, 0.0594], ["C", 0.6667, 1.0, 0.0594], ["C", 0.8333, 0.3333, 0.0594], ["C", 0.0, 0.6667, 0.0594], ["C", 0.0, 0.1667, 0.0594], ["Si", 0.1667, 0.5, 0.0952], ["Si", 0.3333, 0.8333, 0.0952], ["Si", 0.1667, 1.0, 0.0952], ["Si", 0.3333, 0.3333, 0.0952], ["Si", 0.5, 0.6667, 0.0952], ["Si", 0.5, 0.1667, 0.0952], ["Si", 0.6667, 0.5, 0.0952], ["Si", 0.8333, 0.8333, 0.0952], ["Si", 0.6667, 1.0, 0.0952], ["Si", 0.8333, 0.3333, 0.0952], ["Si", 0.0, 0.6667, 0.0952], ["Si", 0.0, 0.1667, 0.0952], ["C", 0.1667, 0.6667, 0.1072], ["C", 0.3333, 0.0, 0.1072], ["C", 0.1667, 0.1667, 0.1072], ["C", 0.3333, 0.5, 0.1072], ["C", 0.5, 0.8333, 0.1072], ["C", 0.5, 0.3333, 0.1072], ["C", 0.6667, 0.6667, 0.1072], ["C", 0.8333, 0.0, 0.1072], ["C", 0.6667, 0.1667, 0.1072], ["C", 0.8333, 0.5, 0.1072], ["C", 0.0, 0.8333, 0.1072], ["C", 0.0, 0.3333, 0.1072], ["Si", 0.1667, 0.6667, 0.1429], ["Si", 0.3333, 0.0, 0.1429], ["Si", 0.1667, 0.1667, 0.1429], ["Si", 0.3333, 0.5, 0.1429], ["Si", 0.5, 0.8333, 0.1429], ["Si", 0.5, 0.3333, 0.1429], ["Si", 0.6667, 0.6667, 0.1429], ["Si", 0.8333, 0.0, 0.1429], ["Si", 0.6667, 0.1667, 0.1429], ["Si", 0.8333, 0.5, 0.1429], ["Si", 0.0, 0.8333, 0.1429], ["Si", 0.0, 0.3333, 0.1429], ["C", 1.0, 0.5, 0.1547], ["C", 0.1667, 0.8333, 0.1547], ["C", 0.0, 0.0, 0.1547], ["C", 0.1667, 0.3333, 0.1547], ["C", 0.3333, 0.6667, 0.1547], ["C", 0.3333, 0.1667, 0.1547], ["C", 0.5, 0.5, 0.1547], ["C", 0.6667, 0.8333, 0.1547], ["C", 0.5, 1.0, 0.1547], ["C", 0.6667, 0.3333, 0.1547], ["C", 0.8333, 0.6667, 0.1547], ["C", 0.8333, 0.1667, 0.1547], ["Si", 1.0, 0.5, 0.1905], ["Si", 0.1667, 0.8333, 0.1905], ["Si", 0.0, 0.0, 0.1905], ["Si", 0.1667, 0.3333, 0.1905], ["Si", 0.3333, 0.6667, 0.1905], ["Si", 0.3333, 0.1667, 0.1905], ["Si", 0.5, 0.5, 0.1905], ["Si", 0.6667, 0.8333, 0.1905], ["Si", 0.5, 1.0, 0.1905], ["Si", 0.6667, 0.3333, 0.1905], ["Si", 0.8333, 0.6667, 0.1905], ["Si", 0.8333, 0.1667, 0.1905], ["C", 0.1667, 0.6667, 0.2024], ["C", 0.3333, 0.0, 0.2024], ["C", 0.1667, 0.1667, 0.2024], ["C", 0.3333, 0.5, 0.2024], ["C", 0.5, 0.8333, 0.2024], ["C", 0.5, 0.3333, 0.2024], ["C", 0.6667, 0.6667, 0.2024], ["C", 0.8333, 0.0, 0.2024], ["C", 0.6667, 0.1667, 0.2024], ["C", 0.8333, 0.5, 0.2024], ["C", 0.0, 0.8333, 0.2024], ["C", 0.0, 0.3333, 0.2024], ["H", 0.1667, 0.6667, 0.2226], ["H", 0.3333, 0.0, 0.2226], ["H", 0.1667, 0.1667, 0.2226], ["H", 0.3333, 0.5, 0.2226], ["H", 0.5, 0.8333, 0.2226], ["H", 0.5, 0.3333, 0.2226], ["H", 0.6667, 0.6667, 0.2226], ["H", 0.8333, 0.0, 0.2226], ["H", 0.6667, 0.1667, 0.2226], ["H", 0.8333, 0.5, 0.2226], ["H", 0.0, 0.8333, 0.2226], ["H", 0.0, 0.3333, 0.2226], ["Ba", 0.7881, 0.5321, 0.9351], ["O", 0.5155, 0.7738, 0.6335], ["O", 0.6891, 0.3073, 0.6747], ["O", 0.1871, 0.8643, 0.8344], ["Ba", 0.0584, 0.9112, 0.6739], ["Lu", 0.5807, 0.6498, 0.8214], ["Ba", 0.488, 0.987, 0.8046], ["O", 0.8917, 0.2301, 0.6009], ["O", 0.5784, 0.9988, 0.9695], ["Ba", 0.8889, 0.0547, 0.8063], ["O", 0.2596, 0.8971, 0.772], ["Ba", 0.4943, 0.4919, 0.5641], ["O", 0.3269, 0.6343, 0.5488], ["O", 0.8453, 0.1838, 0.55], ["O", 0.6408, 0.8705, 0.8203], ["O", 0.5381, 0.5887, 0.7312], ["Ba", 0.4435, 0.9382, 0.6549], ["Ba", 0.2963, 0.5296, 0.6354], ["O", 0.8548, 0.1195, 0.9081], ["Ba", 0.812, 0.9841, 0.5784], ["O", 0.6892, 0.7063, 0.9086], ["O", 0.0226, 0.9514, 0.7804], ["O", 0.7592, 0.4501, 0.735], ["O", 0.4531, 0.4722, 0.6098], ["Ba", 0.883, 0.5446, 0.6933], ["Lu", 0.0926, 0.8197, 0.7983], ["O", 0.3594, 0.4205, 0.6753], ["O", 0.4078, 0.0755, 0.6144], ["Ba", 0.3543, 0.5174, 0.7633], ["Ba", 0.4751, 0.5061, 0.881], ["Ba", 0.2122, 0.0555, 0.5822], ["O", 0.9904, 0.4952, 0.5488], ["O", 0.5253, 0.5164, 0.968], ["O", 0.4098, 0.1107, 0.7326], ["O", 0.1225, 0.5403, 0.6009], ["O", 0.4983, 0.2126, 0.82], ["Ba", 0.9595, 0.7279, 0.8692], ["Ba", 0.6983, 0.6829, 0.6267], ["O", 0.1715, 0.8365, 0.552], ["Ba", 0.2621, 0.1342, 0.8485], ["O", 0.8058, 0.6681, 0.5489], ["Ba", 0.9471, 0.6365, 0.5807], ["Ba", 0.1507, 0.3237, 0.7064], ["O", 0.1823, 0.3337, 0.5499], ["O", 0.9829, 0.0697, 0.8489], ["Ba", 0.6467, 0.128, 0.7243], ["Ba", 0.5039, 0.31, 0.6401], ["O", 0.1759, 0.7709, 0.6729], ["Ba", 0.2396, 0.6531, 0.8548], ["Ba", 0.9345, 0.4232, 0.7636], ["O", 0.9288, 0.6101, 0.7902], ["Ba", 0.2649, 0.7935, 0.721], ["O", 0.636, 0.8043, 0.5498], ["Ba", 0.8473, 0.1989, 0.9512], ["Ba", 0.5308, 0.2971, 0.7758], ["Ba", 0.645, 0.7837, 0.9502], ["Ba", 0.3258, 0.3557, 0.9384], ["Ba", 0.898, 0.3842, 0.6355], ["O", 0.7992, 0.7071, 0.6699], ["Lu", 0.0436, 0.3732, 0.5731], ["O", 0.708, 0.1814, 0.7762], ["O", 0.3579, 0.1986, 0.549], ["O", 0.3145, 0.1613, 0.9669], ["O", 0.6618, 0.3662, 0.5486], ["O", 0.8341, 0.6983, 0.9686], ["O", 0.9506, 0.0059, 0.9693], ["O", 0.3716, 0.6765, 0.9688], ["Ba", 0.0997, 0.9572, 0.937], ["O", 0.5839, 0.5569, 0.787], ["O", 0.6788, 0.3224, 0.9675], ["Ba", 0.6393, 0.206, 0.5819], ["O", 0.1397, 0.3285, 0.9682], ["O", 0.252, 0.2622, 0.7447], ["O", 0.2801, 0.5564, 0.8961], ["O", 0.5024, 0.9982, 0.5505], ["Ba", 0.7508, 0.9184, 0.8779], ["Ba", 0.767, 0.4315, 0.8278], ["O", 0.1432, 0.5126, 0.7298], ["O", 0.029, 0.7257, 0.9119], ["O", 0.9882, 0.4901, 0.9666], ["O", 0.5158, 0.9031, 0.7], ["O", 0.9739, 0.4907, 0.8559], ["O", 0.7055, 0.6145, 0.8473], ["O", 0.0049, 0.0034, 0.5507], ["O", 0.1726, 0.8312, 0.9675], ["Ba", 0.5006, 0.3534, 0.7105], ["O", 0.3753, 0.5379, 0.8362], ["Ba", 0.1962, 0.6533, 0.9351], ["Ba", 0.3669, 0.7959, 0.5825], ["Ba", 0.7902, 0.6933, 0.7554], ["O", 0.0663, 0.8975, 0.7205], ["Lu", 0.1931, 0.0354, 0.7493], ["Ba", 0.0546, 0.2968, 0.8802], ["Ba", 0.5683, 0.7058, 0.6902], ["O", 0.7475, 0.4616, 0.6144], ["O", 0.2759, 0.2431, 0.8912]]}, "structure_after_r2scan": {"lattice_angstrom": [[9.228, 5.328, 0.0], [-9.228, 5.328, 0.0], [0.0, 0.0, 52.873]], "sites_fractional": [["Si", 0.9986, 0.4999, 0.5181], ["Si", 0.1676, 0.8327, 0.5206], ["Si", 0.0016, 0.9984, 0.5197], ["Si", 0.1687, 0.3286, 0.5189], ["Si", 0.3311, 0.6619, 0.5186], ["Si", 0.3362, 0.1694, 0.5181], ["Si", 0.5002, 0.5004, 0.5072], ["Si", 0.6568, 0.8285, 0.5198], ["Si", 0.4992, 0.9999, 0.52], ["Si", 0.6698, 0.3405, 0.5188], ["Si", 0.8306, 0.6675, 0.5193], ["Si", 0.8346, 0.1688, 0.5195], ["C", 0.1665, 0.6665, 0.5071], ["C", 0.3333, 0.0003, 0.5075], ["C", 0.1668, 0.1644, 0.5065], ["C", 0.3308, 0.4965, 0.5053], ["C", 0.4961, 0.8322, 0.5068], ["C", 0.5018, 0.3335, 0.5049], ["C", 0.6665, 0.669, 0.5057], ["C", 0.8307, 0.9974, 0.5084], ["C", 0.6671, 0.169, 0.5078], ["C", 0.8343, 0.5033, 0.5063], ["C", 0.0001, 0.8321, 0.5075], ["C", 0.0025, 0.3333, 0.507], ["Si", 0.1667, 0.6677, 0.4713], ["Si", 0.3324, 0.9991, 0.4714], ["Si", 0.1657, 0.1653, 0.471], ["Si", 0.3311, 0.4992, 0.4694], ["Si", 0.4993, 0.834, 0.4712], ["Si", 0.5003, 0.3317, 0.4693], ["Si", 0.6684, 0.6689, 0.4697], ["Si", 0.8325, 0.9996, 0.4718], ["Si", 0.6671, 0.167, 0.4715], ["Si", 0.8342, 0.5008, 0.4709], ["Si", 0.0008, 0.8329, 0.4715], ["Si", 0.0001, 0.3326, 0.4711], ["C", 0.1667, 0.5, 0.4589], ["C", 0.3333, 0.8333, 0.4589], ["C", 0.1667, 1.0, 0.4589], ["C", 0.3333, 0.3333, 0.4589], ["C", 0.5, 0.6667, 0.4589], ["C", 0.5, 0.1667, 0.4589], ["C", 0.6667, 0.5, 0.4589], ["C", 0.8333, 0.8333, 0.4589], ["C", 0.6667, 1.0, 0.4589], ["C", 0.8333, 0.3333, 0.4589], ["C", 0.0, 0.6667, 0.4589], ["C", 0.0, 0.1667, 0.4589], ["Si", 0.1667, 0.5, 0.4231], ["Si", 0.3333, 0.8333, 0.4231], ["Si", 0.1667, 1.0, 0.4231], ["Si", 0.3333, 0.3333, 0.4231], ["Si", 0.5, 0.6667, 0.4231], ["Si", 0.5, 0.1667, 0.4231], ["Si", 0.6667, 0.5, 0.4231], ["Si", 0.8333, 0.8333, 0.4231], ["Si", 0.6667, 1.0, 0.4231], ["Si", 0.8333, 0.3333, 0.4231], ["Si", 0.0, 0.6667, 0.4231], ["Si", 0.0, 0.1667, 0.4231], ["C", 0.1667, 0.6667, 0.4111], ["C", 0.3333, 0.0, 0.4111], ["C", 0.1667, 0.1667, 0.4111], ["C", 0.3333, 0.5, 0.4111], ["C", 0.5, 0.8333, 0.4111], ["C", 0.5, 0.3333, 0.4111], ["C", 0.6667, 0.6667, 0.4111], ["C", 0.8333, 0.0, 0.4111], ["C", 0.6667, 0.1667, 0.4111], ["C", 0.8333, 0.5, 0.4111], ["C", 0.0, 0.8333, 0.4111], ["C", 0.0, 0.3333, 0.4111], ["Si", 0.1667, 0.6667, 0.3754], ["Si", 0.3333, 0.0, 0.3754], ["Si", 0.1667, 0.1667, 0.3754], ["Si", 0.3333, 0.5, 0.3754], ["Si", 0.5, 0.8333, 0.3754], ["Si", 0.5, 0.3333, 0.3754], ["Si", 0.6667, 0.6667, 0.3754], ["Si", 0.8333, 0.0, 0.3754], ["Si", 0.6667, 0.1667, 0.3754], ["Si", 0.8333, 0.5, 0.3754], ["Si", 0.0, 0.8333, 0.3754], ["Si", 0.0, 0.3333, 0.3754], ["C", 1.0, 0.5, 0.3636], ["C", 0.1667, 0.8333, 0.3636], ["C", 0.0, 0.0, 0.3636], ["C", 0.1667, 0.3333, 0.3636], ["C", 0.3333, 0.6667, 0.3636], ["C", 0.3333, 0.1667, 0.3636], ["C", 0.5, 0.5, 0.3636], ["C", 0.6667, 0.8333, 0.3636], ["C", 0.5, 1.0, 0.3636], ["C", 0.6667, 0.3333, 0.3636], ["C", 0.8333, 0.6667, 0.3636], ["C", 0.8333, 0.1667, 0.3636], ["Si", 1.0, 0.5, 0.3278], ["Si", 0.1667, 0.8333, 0.3278], ["Si", 0.0, 0.0, 0.3278], ["Si", 0.1667, 0.3333, 0.3278], ["Si", 0.3333, 0.6667, 0.3278], ["Si", 0.3333, 0.1667, 0.3278], ["Si", 0.5, 0.5, 0.3278], ["Si", 0.6667, 0.8333, 0.3278], ["Si", 0.5, 1.0, 0.3278], ["Si", 0.6667, 0.3333, 0.3278], ["Si", 0.8333, 0.6667, 0.3278], ["Si", 0.8333, 0.1667, 0.3278], ["C", 0.1667, 0.6667, 0.3159], ["C", 0.3333, 0.0, 0.3159], ["C", 0.1667, 0.1667, 0.3159], ["C", 0.3333, 0.5, 0.3159], ["C", 0.5, 0.8333, 0.3159], ["C", 0.5, 0.3333, 0.3159], ["C", 0.6667, 0.6667, 0.3159], ["C", 0.8333, 0.0, 0.3159], ["C", 0.6667, 0.1667, 0.3159], ["C", 0.8333, 0.5, 0.3159], ["C", 0.0, 0.8333, 0.3159], ["C", 0.0, 0.3333, 0.3159], ["H", 0.1667, 0.6667, 0.2957], ["H", 0.3333, 0.0, 0.2957], ["H", 0.1667, 0.1667, 0.2957], ["H", 0.3333, 0.5, 0.2957], ["H", 0.5, 0.8333, 0.2957], ["H", 0.5, 0.3333, 0.2957], ["H", 0.6667, 0.6667, 0.2957], ["H", 0.8333, 0.0, 0.2957], ["H", 0.6667, 0.1667, 0.2957], ["H", 0.8333, 0.5, 0.2957], ["H", 0.0, 0.8333, 0.2957], ["H", 0.0, 0.3333, 0.2957], ["Si", 0.9961, 0.5017, 0.9978], ["Si", 0.1715, 0.834, 0.9981], ["Si", 0.9958, 0.0024, 0.9988], ["Si", 0.164, 0.3315, 0.9985], ["Si", 0.337, 0.6637, 0.9987], ["Si", 0.3307, 0.1637, 0.9973], ["Si", 0.5017, 0.4985, 0.9983], ["Si", 0.6631, 0.8324, 0.0094], ["Si", 0.5135, 0.9996, 0.9976], ["Si", 0.6669, 0.3345, 0.9981], ["Si", 0.8389, 0.6753, 0.9987], ["Si", 0.8322, 0.1695, 0.0098], ["C", 0.1676, 0.6643, 0.0104], ["C", 0.3411, 0.0006, 0.0096], ["C", 0.1643, 0.1657, 0.0111], ["C", 0.3335, 0.4967, 0.011], ["C", 0.4968, 0.8313, 0.0132], ["C", 0.4992, 0.3316, 0.0105], ["C", 0.668, 0.6673, 0.012], ["C", 0.8318, 0.0006, 0.0138], ["C", 0.6659, 0.1692, 0.0128], ["C", 0.8325, 0.5039, 0.0108], ["C", 0.0043, 0.8387, 0.011], ["C", 0.0004, 0.3363, 0.012], ["Si", 0.1662, 0.666, 0.0464], ["Si", 0.335, 0.0003, 0.046], ["Si", 0.1674, 0.1662, 0.0467], ["Si", 0.333, 0.4982, 0.0467], ["Si", 0.4972, 0.8323, 0.0486], ["Si", 0.4991, 0.3327, 0.0464], ["Si", 0.6662, 0.665, 0.0482], ["Si", 0.8343, 0.9999, 0.0498], ["Si", 0.6647, 0.1676, 0.0484], ["Si", 0.8336, 0.5015, 0.0466], ["Si", 0.0022, 0.8346, 0.0467], ["Si", 0.0013, 0.3357, 0.0482], ["C", 0.1667, 0.5, 0.0594], ["C", 0.3333, 0.8333, 0.0594], ["C", 0.1667, 1.0, 0.0594], ["C", 0.3333, 0.3333, 0.0594], ["C", 0.5, 0.6667, 0.0594], ["C", 0.5, 0.1667, 0.0594], ["C", 0.6667, 0.5, 0.0594], ["C", 0.8333, 0.8333, 0.0594], ["C", 0.6667, 1.0, 0.0594], ["C", 0.8333, 0.3333, 0.0594], ["C", 0.0, 0.6667, 0.0594], ["C", 0.0, 0.1667, 0.0594], ["Si", 0.1667, 0.5, 0.0952], ["Si", 0.3333, 0.8333, 0.0952], ["Si", 0.1667, 1.0, 0.0952], ["Si", 0.3333, 0.3333, 0.0952], ["Si", 0.5, 0.6667, 0.0952], ["Si", 0.5, 0.1667, 0.0952], ["Si", 0.6667, 0.5, 0.0952], ["Si", 0.8333, 0.8333, 0.0952], ["Si", 0.6667, 1.0, 0.0952], ["Si", 0.8333, 0.3333, 0.0952], ["Si", 0.0, 0.6667, 0.0952], ["Si", 0.0, 0.1667, 0.0952], ["C", 0.1667, 0.6667, 0.1072], ["C", 0.3333, 0.0, 0.1072], ["C", 0.1667, 0.1667, 0.1072], ["C", 0.3333, 0.5, 0.1072], ["C", 0.5, 0.8333, 0.1072], ["C", 0.5, 0.3333, 0.1072], ["C", 0.6667, 0.6667, 0.1072], ["C", 0.8333, 0.0, 0.1072], ["C", 0.6667, 0.1667, 0.1072], ["C", 0.8333, 0.5, 0.1072], ["C", 0.0, 0.8333, 0.1072], ["C", 0.0, 0.3333, 0.1072], ["Si", 0.1667, 0.6667, 0.1429], ["Si", 0.3333, 0.0, 0.1429], ["Si", 0.1667, 0.1667, 0.1429], ["Si", 0.3333, 0.5, 0.1429], ["Si", 0.5, 0.8333, 0.1429], ["Si", 0.5, 0.3333, 0.1429], ["Si", 0.6667, 0.6667, 0.1429], ["Si", 0.8333, 0.0, 0.1429], ["Si", 0.6667, 0.1667, 0.1429], ["Si", 0.8333, 0.5, 0.1429], ["Si", 0.0, 0.8333, 0.1429], ["Si", 0.0, 0.3333, 0.1429], ["C", 1.0, 0.5, 0.1547], ["C", 0.1667, 0.8333, 0.1547], ["C", 0.0, 0.0, 0.1547], ["C", 0.1667, 0.3333, 0.1547], ["C", 0.3333, 0.6667, 0.1547], ["C", 0.3333, 0.1667, 0.1547], ["C", 0.5, 0.5, 0.1547], ["C", 0.6667, 0.8333, 0.1547], ["C", 0.5, 1.0, 0.1547], ["C", 0.6667, 0.3333, 0.1547], ["C", 0.8333, 0.6667, 0.1547], ["C", 0.8333, 0.1667, 0.1547], ["Si", 1.0, 0.5, 0.1905], ["Si", 0.1667, 0.8333, 0.1905], ["Si", 0.0, 0.0, 0.1905], ["Si", 0.1667, 0.3333, 0.1905], ["Si", 0.3333, 0.6667, 0.1905], ["Si", 0.3333, 0.1667, 0.1905], ["Si", 0.5, 0.5, 0.1905], ["Si", 0.6667, 0.8333, 0.1905], ["Si", 0.5, 1.0, 0.1905], ["Si", 0.6667, 0.3333, 0.1905], ["Si", 0.8333, 0.6667, 0.1905], ["Si", 0.8333, 0.1667, 0.1905], ["C", 0.1667, 0.6667, 0.2024], ["C", 0.3333, 0.0, 0.2024], ["C", 0.1667, 0.1667, 0.2024], ["C", 0.3333, 0.5, 0.2024], ["C", 0.5, 0.8333, 0.2024], ["C", 0.5, 0.3333, 0.2024], ["C", 0.6667, 0.6667, 0.2024], ["C", 0.8333, 0.0, 0.2024], ["C", 0.6667, 0.1667, 0.2024], ["C", 0.8333, 0.5, 0.2024], ["C", 0.0, 0.8333, 0.2024], ["C", 0.0, 0.3333, 0.2024], ["H", 0.1667, 0.6667, 0.2226], ["H", 0.3333, 0.0, 0.2226], ["H", 0.1667, 0.1667, 0.2226], ["H", 0.3333, 0.5, 0.2226], ["H", 0.5, 0.8333, 0.2226], ["H", 0.5, 0.3333, 0.2226], ["H", 0.6667, 0.6667, 0.2226], ["H", 0.8333, 0.0, 0.2226], ["H", 0.6667, 0.1667, 0.2226], ["H", 0.8333, 0.5, 0.2226], ["H", 0.0, 0.8333, 0.2226], ["H", 0.0, 0.3333, 0.2226], ["Ba", 0.784, 0.5217, 0.9368], ["O", 0.4762, 0.7098, 0.6347], ["O", 0.7085, 0.2947, 0.6755], ["O", 0.1408, 0.8339, 0.8363], ["Ba", 0.0098, 0.907, 0.6787], ["Lu", 0.5746, 0.6556, 0.8213], ["Ba", 0.4872, 0.9693, 0.7991], ["O", 0.9177, 0.2211, 0.6027], ["O", 0.576, 0.9961, 0.9698], ["Ba", 0.9054, 0.0717, 0.8122], ["O", 0.2285, 0.8742, 0.7714], ["Ba", 0.497, 0.48, 0.5633], ["O", 0.3243, 0.6282, 0.5484], ["O", 0.8464, 0.1813, 0.5507], ["O", 0.6563, 0.8798, 0.8161], ["O", 0.499, 0.5896, 0.7318], ["Ba", 0.3683, 0.8669, 0.6515], ["Ba", 0.2729, 0.4564, 0.6313], ["O", 0.8322, 0.1178, 0.9092], ["Ba", 0.8217, 0.9755, 0.5774], ["O", 0.6812, 0.7309, 0.9055], ["O", 0.0146, 0.9555, 0.7843], ["O", 0.7181, 0.4471, 0.7361], ["O", 0.4523, 0.4208, 0.6098], ["Ba", 0.8625, 0.5375, 0.695], ["Lu", 0.0653, 0.8024, 0.7991], ["O", 0.3001, 0.382, 0.6773], ["O", 0.4112, 0.05, 0.6148], ["Ba", 0.322, 0.5149, 0.7647], ["Ba", 0.4635, 0.5111, 0.881], ["Ba", 0.224, 0.0528, 0.58], ["O", 0.9891, 0.4926, 0.549], ["O", 0.5246, 0.5145, 0.968], ["O", 0.3734, 0.1011, 0.732], ["O", 0.1243, 0.537, 0.6008], ["O", 0.4921, 0.1829, 0.82], ["Ba", 0.9194, 0.7687, 0.8718], ["Ba", 0.6799, 0.6527, 0.6261], ["O", 0.1713, 0.8314, 0.5518], ["Ba", 0.2666, 0.1069, 0.8507], ["O", 0.8071, 0.6684, 0.5495], ["Ba", 0.9535, 0.6378, 0.5804], ["Ba", 0.0964, 0.3006, 0.7083], ["O", 0.185, 0.3309, 0.5498], ["O", 0.962, 0.0293, 0.8551], ["Ba", 0.6127, 0.1223, 0.7194], ["Ba", 0.5172, 0.275, 0.6414], ["O", 0.1188, 0.7618, 0.6741], ["Ba", 0.1918, 0.6368, 0.8598], ["Ba", 0.8968, 0.4124, 0.763], ["O", 0.8894, 0.5968, 0.7904], ["Ba", 0.2311, 0.7883, 0.7217], ["O", 0.6342, 0.8044, 0.5503], ["Ba", 0.8417, 0.1958, 0.9525], ["Ba", 0.5093, 0.2863, 0.7769], ["Ba", 0.6421, 0.7839, 0.9505], ["Ba", 0.3243, 0.3524, 0.9388], ["Ba", 0.9129, 0.3833, 0.6363], ["O", 0.7595, 0.6946, 0.6706], ["Lu", 0.0442, 0.3673, 0.5721], ["O", 0.675, 0.1658, 0.7693], ["O", 0.3635, 0.2013, 0.5482], ["O", 0.3111, 0.1583, 0.9671], ["O", 0.6627, 0.3637, 0.5489], ["O", 0.8343, 0.6967, 0.9685], ["O", 0.9504, 0.0042, 0.9696], ["O", 0.3707, 0.6758, 0.9689], ["Ba", 0.0961, 0.9492, 0.9381], ["O", 0.537, 0.5384, 0.7874], ["O", 0.6742, 0.3183, 0.9681], ["Ba", 0.6472, 0.2014, 0.5809], ["O", 0.1398, 0.3294, 0.9684], ["O", 0.2169, 0.2558, 0.7458], ["O", 0.254, 0.5272, 0.8994], ["O", 0.5001, 0.998, 0.5508], ["Ba", 0.704, 0.9331, 0.8788], ["Ba", 0.7552, 0.4161, 0.8312], ["O", 0.0854, 0.4995, 0.726], ["O", 0.021, 0.7172, 0.9096], ["O", 0.9807, 0.4856, 0.9673], ["O", 0.468, 0.8865, 0.696], ["O", 0.96, 0.4176, 0.852], ["O", 0.6862, 0.5993, 0.847], ["O", 0.0129, 0.0025, 0.5505], ["O", 0.1699, 0.8275, 0.9678], ["Ba", 0.4586, 0.3505, 0.7133], ["O", 0.3818, 0.5866, 0.8394], ["Ba", 0.1865, 0.6433, 0.9366], ["Ba", 0.3734, 0.7876, 0.5817], ["Ba", 0.7541, 0.6879, 0.7568], ["O", 0.0211, 0.8886, 0.724], ["Lu", 0.1642, 0.0285, 0.7512], ["Ba", 0.0505, 0.2737, 0.8821], ["Ba", 0.5216, 0.6853, 0.6883], ["O", 0.7564, 0.4505, 0.6161], ["O", 0.2886, 0.2363, 0.8903]]}, "definitions": "The barrier for holes is the channel's valence edge less the insulator's, and that for electrons is the insulator's conduction edge less the channel's. By our own rule, the glass's valence edge passes over one filled level for every 20 anions, which in oxides usually puts it 0.2 to 0.7 eV under the highest, and with nitrogen can put it further. Its conduction edge passes over up to as many empty levels that are spread over fewer than ten atoms.", "run_times": ["r²SCAN and HSE06 on the channel's crystal (8 atoms): 8 s on 16 vCPUs (Intel Xeon).", "melt, quench and vibrations of the glass with PET-MAD, 6 runs (90 atoms): 1,309 to 1,604 s each on 4 vCPUs (AMD EPYC).", "r²SCAN relaxation of the glass in the DFT code, 6 runs (90 atoms): 301 to 1,963 s each on 16 vCPUs (AMD EPYC, Intel Xeon).", "levels of the glass in the DFT code, once with HSE06 and twice with dielectric-dependent PBE0, 6 runs (90 atoms): 269 to 871 s each on 16 vCPUs (AMD EPYC, Intel Xeon).", "melt and quench of the insulator on the channel with PET-MAD, 10 runs (264 atoms): 1,181 to 5,324 s each on 16 vCPUs (AMD EPYC).", "r²SCAN relaxation of the stack in the DFT code, 10 runs (360 atoms): 387 to 1,243 s each on 16 vCPUs (AMD EPYC, Intel Xeon)."]}